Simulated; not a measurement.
{"molecule": "SbH2(SH)", "what": "The cross section and rate for the ionisation of dihydrido(sulfanyl)antimony by electrons, with its polarisability, in the gas", "formula": "H3SSb", "ligands": {"SH": "sulfanyl"}, "about": "Each species is calculated as one molecule in vacuum, in its lowest form found. Molecules are chosen to fill series, and some have never been made.", "series": ["The ions of MH2(SH), in the gas", "The ions of SbH2X, in the gas", "The ions of SbH₃₋ₙ(SH)ₙ, in the gas"], "method": {"structure": "The lowest form found of the neutral, a singlet, from starts that the learned potential OrbMol-v2 proposed. It was relaxed in ωB97X-D3(BJ), in PySCF.", "cross_section": "The binary-encounter-Bethe (BEB) model of Kim and Rudd (Phys. Rev. A 50, 3954), a formula with no fitted constant, on the binding and kinetic energies of Hartree–Fock orbitals from PySCF 2.15.1. Those are in def2-TZVP. The level with the largest share (95%) of the orbital that ωB97X-D3(BJ)'s ion lacks is moved to ωB97M-V's vertical ionisation energy, as is any that lies above that, and the others keep Hartree–Fock's energies, which are often too deep. The rates depend strongly on those levels, so they're rougher than the peak. It's the total over all the ions that a collision gives, but leaves out excitation followed by autoionisation. Orbitals of like energies are listed together. Atoms beyond Ne have that basis uncontracted, and SBKJC core potentials, after Huo and Kim (Chem. Phys. Lett. 319, 576). Ionisation from those cores is left out.", "on_G₀W₀'s_levels": "The same sum, on ωB97X-D3(BJ)'s orbitals in that basis, with their binding energies from PySCF's G₀W₀ (density-fitted, by analytic continuation), and with no level moved. Each estimates a band of the photoelectron spectrum, without spin–orbit coupling, though beyond about 20 eV a real band often breaks up into satellites. Levels that DFT puts deeper than 40 eV only keep DFT's energies, and are marked so. A level's make-up is Löwdin's, in the free atoms' orbitals.", "dipole_and_polarisability": "ωB97M-V without its VV10 term, in PySCF, with all electrons in x2c-TZVPPall and diffuse functions. The polarisability is the electronic part alone, from the dipole in small static fields."}, "checks_against_measurements": ["On 13 measured peak cross sections of main-group molecules (etchants, CO2 and halides of Si, Ga, Ge and Sn), BEB on Hartree–Fock's levels is off by a mean of 1.54 Å² (20.6%), and it misses the limits that were set beforehand (20% in values, 50% in their differences, and 85% of those with the right sign). Its mean signed error is -9.8%, and its largest is 3.71 Å². Its differences between related molecules are 38% off, and 10 of the 11 that are clearly not zero have the right sign. On those 13, BEB on G₀W₀'s levels is off by 22.7%, and misses the limits too. On 7 more (alcohols, oxides of nitrogen and C2H2), which are too few to judge, the two are off by 12.5% and 20.6%, or 16.1% and 19.5% with a rough value for SiMe4.", "The rates, and the cross sections away from the peak, aren't checked.", "On 240 measured photoelectron bands up to 20 eV, of 50 small closed-shell molecules with no metal (matched in order), G₀W₀ is off by a mean of 0.24 eV (1.6%) and at most 1.0 eV, which passes the limit of 3% that was set beforehand. On 58 measured first bands of closed shells, many with heavy atoms, G₀W₀ is off by a mean of 0.15 eV (1.3%) and at most 0.5 eV, which passes the limit of 3% that was set beforehand. Radicals' aren't checked.", "On 16 measured polarisabilities (of hydrides, halides, three metallocenes and OsO4), ωB97M-V is off by a mean of 0.31 Å³ (3.6%), which passes the limit of 6% that was set beforehand, as do its trends. It had no case like this one, so this counts as unchecked."], "vertical_ionisation_energy_eV": {"ωB97M-V": 9.56, "PBE0-D3(BJ)": 9.46, "r²SCAN-D4": 9.41, "B2GP-PLYP-D3(BJ)": 9.5, "CCSD(T)": 9.6}, "Hartree–Fock_orbitals_[binding_eV,kinetic_eV,electrons]": [[9.7, 12.7, 2], [10.1, 18.1, 2, "moved to the ionisation energy"], [12.3, 15.1, 2], [13.2, 12.6, 2], [14.6, 17.8, 2], [20.1, 9.6, 2], [26.2, 10.9, 2]], "BEB_cross_section_Å²": {"10 eV": 0.151, "12 eV": 1.01, "15 eV": 2.65, "20 eV": 5.16, "30 eV": 8.08, "50 eV": 9.72, "70 eV": 9.59, "100 eV": 8.78, "200 eV": 6.38, "500 eV": 3.49, "1000 eV": 2.06}, "its_peak": {"eV": 56, "Å²": 9.76}, "BEB_rate_coefficient_for_Maxwellian_electrons_m³_per_s": {"kT = 2 eV": {"value": 4.8e-16, "with_the_methods'_highest_and_lowest_ionisation_energies": [4.8e-16, 5.1e-16]}, "kT = 3 eV": {"value": 3.4e-15, "with_the_methods'_highest_and_lowest_ionisation_energies": [3.4e-15, 3.6e-15]}, "kT = 5 eV": {"value": 1.9e-14, "with_the_methods'_highest_and_lowest_ionisation_energies": [1.9e-14, 2e-14]}, "kT = 10 eV": {"value": 8.5e-14, "with_the_methods'_highest_and_lowest_ionisation_energies": [8.5e-14, 8.6e-14]}}, "on_G₀W₀'s_levels": {"G₀W₀_levels_[binding_eV,kinetic_eV,electrons,make-up]": [[9.7, 13.2, 2, "54% Sb 5p, 20% S 3p"], [9.7, 18.3, 2, "89% S 3p"], [11.9, 15.1, 2, "47% S 3p, 30% Sb 5p"], [12.6, 12.7, 2, "50% H 1s, 40% Sb 5p"], [13.9, 17.8, 2, "55% S 3p, 25% H 1s"], [18.3, 9.8, 2, "53% Sb 5s, 29% H 1s"], [22.6, 10.8, 2, "66% S 3s"]], "BEB_cross_section_Å²": {"10 eV": 0.104, "12 eV": 0.947, "15 eV": 2.76, "20 eV": 5.41, "30 eV": 8.53, "50 eV": 10.2, "70 eV": 10.1, "100 eV": 9.19, "200 eV": 6.65, "500 eV": 3.63, "1000 eV": 2.13}, "its_peak": {"eV": 56, "Å²": 10.3}, "BEB_rate_coefficient_for_Maxwellian_electrons_m³_per_s": {"kT = 2 eV": 4.8e-16, "kT = 3 eV": 3.5e-15, "kT = 5 eV": 2e-14, "kT = 10 eV": 8.9e-14}, "agreement": "Its first level, at 9.74 eV, is 1% above ωB97M-V's vertical ionisation energy without its spin–orbit shift. Its peak is 5% above that on Hartree–Fock's levels, and its rate at kT = 3 eV is 1% above theirs."}, "in_ωB97M-V": {"dipole_moment_D": 1.5, "mean_polarisability_Å³": 10.0}, "atoms_in_ωB97X-D3(BJ)_Å": "Sb 0.000 0.000 0.000; H -0.092 -1.618 0.518; H -1.661 0.021 -0.367; S 0.686 -0.546 -2.239; H 1.653 0.378 -2.253", "run_times": ["ωB97X-D3(BJ) relaxations of a neutral species, with its vibrations, and its single points in four functionals and with spin–orbit coupling, and its ions at that structure, its Hartree–Fock orbitals and its dipole in small fields, in PySCF (5 atoms): 174 s on 4 vCPUs (AMD EPYC).", "ωB97X-D3(BJ) single points of a neutral and its cation, with the neutral's Hartree–Fock orbitals and G0W0 levels, in PySCF (5 atoms): 25 s on 4 vCPUs (AMD EPYC)."]}